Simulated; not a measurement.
{"formula": "La5SnSb4", "space_group": "I4/m", "property": "Mössbauer parameters", "of": {"nucleus": "119Sn"}, "method": {"name": "r²SCAN+rVV10", "program": "dft", "known_error": "In our tests its isomer shifts missed 27 measured ones by 0.12 mm/s on average, and its splittings were typically a quarter off, and too large for tin(II)."}, "notes": ["The parameters are for atoms at rest. Velocities are for the γ ray of 23.87 keV. The splitting has the sign of eQVzz, for the excited level's tabulated quadrupole moment Q of −132 mb (Stone, IAEA, INDC(NDS)-0833, 2021).", "The isomer shift is against CaSnO₃ or SnO₂, from the density at the nucleus by a straight line that is fitted to the measured shifts of 27 sites. How well it ranks similar crystals hasn't been tested.", "Spin–orbit coupling is left out, which can move the gradients at and beside Sn and Sb. In our tests it moved some heavy elements' by next to nothing, and Bi's in Bi₂Se₃ by over half."], "structure": {"cell": {"a": 10.341, "c": 6.518}, "sites": [["La", "2a", 0, 0, 0], ["La", "8h", 0.1975, 0.3985, 0], ["Sn", "2b", 0, 0, 0.5], ["Sb", "8h", 0.0997, 0.7, 0]], "relaxed_in": "r²SCAN+rVV10", "starting_structure": "a calculated one from the Alexandria database"}, "values": {"sites": {"Sn": {"isomer_shift_mm_per_s": 2.11, "quadrupole_splitting_mm_per_s": -0.4, "Vzz_1e21_V_per_m2": 4.81, "asymmetry": 0, "Vzz_axis": "along c (towards a neighbouring La)"}}}, "ground_state": {"method": "r²SCAN+rVV10", "program": "dft", "energy_above_hull_meV_per_atom": 62, "magnetic_order": "none"}, "notes_on_the_results": {"notes": ["By Löwdin's projections, Sn's valence shell holds 1.46 s and 3.08 p electrons, of which the p orbital along the axis of Vzz holds 0.97 electrons, and the two across it 1.05 each on average. These counts move charge from anions to cations, so they compare only between sites with like neighbours, and to about 0.03 electron. In our tests an imbalance of under 0.2 electron followed the gradient poorly. In a few test crystals an s electron was worth about +3.6 mm/s of shift, and a p electron −0.4."]}, "run_times": {"this_property": ["r²SCAN+rVV10 single point with electric field gradients, 2 runs (10 atoms): 21 s (648 k-points) and 32 s (1,215 k-points) on 16 vCPUs (AMD EPYC).", "r²SCAN+rVV10 single point (10 atoms, 256 k-points): 17 s on 16 vCPUs (AMD EPYC).", "Together these used 19 vCPU-minutes."]}}